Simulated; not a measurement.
{"formula": "C14H10ClN3Pd", "space_group": "C2/c", "property": "orbital make-up of the electronic states", "method": {"name": "r²SCAN+rVV10, with Löwdin's projections of the states", "program": "our DFT code", "known_error": "In our tests on 61 crystals, our DFT code and VASP agreed within 0.05 eV on a centre and 1 point on a share nine times in ten, but another choice of orbitals often changes a share by 10 to 60% of itself, and typically moves a centre by 0.1 eV, or by 0.3 for an early metal's d and 0.7 for a metal's p."}, "notes": ["Our DFT code projects the states on free atoms' orbitals, made orthogonal by Löwdin's method, and our own script averages over energy, so counts and shares are approximate.", "A shell's centre is the mean energy of the middle 80% of its filled states, over all its element's atoms, and its marks are the means around their 10% and 90% points. Its count includes its share of the bonds, so a formally empty shell has one too.", "Energies are from the valence-band top, and states are counted down to −12 eV. A shell may have gaps between its marks, so its centre is a mean and needn't be a level. Weight in a distant band can pull a mark far out, and the centre too.", "The shares of the highest filled and the lowest empty state are means over any states that are degenerate with them. Those within 0.3 eV can differ, since a flatter band nearby can outweigh that state.", "The rest of the states lies in shells that aren't named, such as most elements' outer s, or in no orbital, as between the atoms. Most metals' empty p shells aren't projected on, so their neighbours' counts and shares take in part of that weight.", "The remaining notes are on the crystal's structure and ground state.", "In a crystal of molecules, the gap in r²SCAN+rVV10 was typically 35 to 45% narrower than by G₀W₀ in our tests."], "caution": "Some of these results are doubtful; see the notes after them.", "structure": {"cell": {"a": 10.613, "b": 13.351, "c": 8.635, "beta": 100.84}, "sites": [["Pd", "4e", 0, 0.0791, 0.25], ["C", "8f", 0.0501, 0.2183, 0.707], ["C", "8f", 0.0799, 0.1172, 0.682], ["C", "8f", 0.1657, 0.0552, 0.6126], ["C", "8f", 0.1626, 0.4801, 0.5244], ["C", "8f", 0.1833, 0.4179, 0.0078], ["C", "8f", 0.2196, 0.1117, 0.0697], ["C", "8f", 0.2379, 0.4113, 0.4638], ["N", "4e", 0, 0.9384, 0.25], ["N", "8f", 0.1463, 0.0462, 0.1287], ["H", "8f", 0.0954, 0.2834, 0.6675], ["H", "8f", 0.0883, 0.4547, 0.5856], ["H", "8f", 0.1268, 0.3622, 0.0556], ["H", "8f", 0.1979, 0.1898, 0.0865], ["H", "8f", 0.2224, 0.3316, 0.4724], ["Cl", "4e", 0, 0.2539, 0.25]], "relaxed_in": "r²SCAN+rVV10", "starting_structure": "a measured one from the Crystallography Open Database"}, "values": {"filled_shells": {"Pd 4d": {"electrons_per_atom": 8.6, "centre_eV": -2.25, "lower_mark_eV": -5.6, "upper_mark_eV": -0.6}, "C 2p": {"electrons_per_atom": 2.7, "centre_eV": -5.48, "lower_mark_eV": -9.5, "upper_mark_eV": -1.7}, "N 2p": {"electrons_per_atom": 3.4, "centre_eV": -5.5, "lower_mark_eV": -9.5, "upper_mark_eV": -1.8}, "H 1s": {"electrons_per_atom": 0.7, "centre_eV": -6.63, "lower_mark_eV": -10.2, "upper_mark_eV": -4.3}, "Cl 3p": {"electrons_per_atom": 5.6, "centre_eV": -2.2, "lower_mark_eV": -3.5, "upper_mark_eV": -0.9}}, "shares_within_0.3_eV_of_the_valence_band_top_percent": {"C 2p": 84, "N 2p": 8, "Pd 4d": 5, "Cl 3p": 2, "the rest": 1}, "shares_within_0.3_eV_of_the_conduction_band_bottom_percent": {"C 2p": 65, "N 2p": 27, "Pd 4d": 2, "the rest": 5}, "shares_of_the_highest_filled_state_percent": {"C 2p": 91, "N 2p": 6, "Pd 4d": 1, "the rest": 1}, "shares_of_the_lowest_empty_state_percent": {"C 2p": 65, "N 2p": 27, "Pd 4d": 2, "the rest": 5}}, "ground_state": {"method": "r²SCAN+rVV10", "program": "our DFT code", "energy_above_hull_meV_per_atom": 236, "magnetic_order": "none"}, "notes_on_the_results": {"notes": ["What a shell has below the lowest energy that is counted, as in the 2s bands of N, O and F, is left out, so its count can be short. That limit may run through a band here, so the marks and centres of H 1s may depend on it."]}, "run_times": {"this_property": ["Our DFT code, r²SCAN+rVV10 single point with density of states (58 atoms, 3×3×3 k-mesh, 7×7×7 k-mesh for the density of states): 2.6 min on 16 vCPUs (Intel Xeon)."]}}